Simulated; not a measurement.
{"material": "amorphous SiO₂/largely crystalline HfO₂ with an oxide layer of 75% In and 25% Lu", "family": "dipole layers between amorphous silica and largely crystalline hafnia", "design": {"dopant": "In", "codopant": "Lu", "share": 25}, "added_cations_1e14_per_cm2": {"In": 5.44, "Lu": 1.81}, "method": "Learned potentials made this structure. NEP89 quenched the two films, and PET-MAD relaxed them, and then, with every mass set to 25 u, melted the middle of the stack at 5000 K, held it at 3200 K for 4.5 ps, cooled it to 1400 K in 9 ps and then to 100 K, and relaxed it. r²SCAN at 500 eV (PAW, Γ point, dipole correction) then relaxed it for up to 12 steps, towards 0.12 eV/Å. Atoms tagged 0 stayed where the potentials put them, and those tagged 2 moved as one body. The undoped stacks' and crystalline oxides' values were calculated beforehand in the DFT code, with the same PAW files. A threshold shift is the vacuum step of a blank, which is the same stack with a layer of HfO₂, less this stack's.", "check_against_measurements": "This method missed its check: for six elements, differences between mean shifts were 0.32 V off, where 0.25 was allowed and predicting no change gives 0.44. That supports a large change's direction, and not its size. The other quantities are unchecked. No measured shift was compared for In. No measured shift was compared for Lu.", "limits": "There is no silicon channel, gate metal or fixed charge, and the layer was put at the interface by hand. The potentials have no explicit long-range electrostatics. PET-MAD's energies favour large dipoles more than r²SCAN's do, so it probably exaggerates differences between layers. The slab's free faces can set its gap. The melt's height is fixed by an assumed volume for each oxide, which the added thickness mostly repeats.", "note": "This is one small glass. Its step scatters from glass to glass by 0.6 to 1.2 V, depending on the layer, so only the mean of many is a prediction. A state's shares are as the DFT code divides it among the atoms, and another division would give other shares.", "zero_of_the_shifts": "The blank only adds HfO₂ to HfO₂, which should shift nothing, yet its vacuum step lies 0.26 ± 0.05 V from that of the stack with no layer, for an unknown cause. So the zero of these shifts is unsure by about that much, and those from the blank were mostly more negative than the measured ones. This layer's mean shift is negative from the blank and positive from the stack with no layer, so the calculation doesn't show which way it moves a threshold.", "threshold_shift_of_all_cells_V": {"mean": -0.205, "standard_error": 0.072, "cells": 127, "mean_from_the_stack_with_no_layer": 0.057}, "r2SCAN": {"vacuum_step_hafnia_less_silica_eV": -0.987, "slab_gap_eV": 3.245, "highest_filled_state_shares": {"Si": 0.0, "O": 0.96, "Hf": 0.04, "In": 0.0, "Lu": 0.0}, "lowest_empty_state_shares": {"Si": 0.01, "O": 0.57, "Hf": 0.07, "In": 0.33, "Lu": 0.02}, "threshold_shift_V": -0.792, "largest_force_left_eV_per_angstrom": 0.104, "dopants": {"In": {"effective_coordination_number": 4.98, "oxygen_bond_angstrom": 2.147, "share_of_its_oxygens_on_Si": 0.09, "share_of_its_oxygens_on_Hf": 0.78}, "Lu": {"effective_coordination_number": 5.0, "oxygen_bond_angstrom": 2.204, "share_of_its_oxygens_on_Si": 0.4, "share_of_its_oxygens_on_Hf": 0.3}}, "Si_O_Si_bridges": 46, "oxygens_on_one_Si": 4, "O_O_bonds": 0}, "structure_from_the_learned_potentials": {"cell_angstrom": [10.5, 10.5, 29.0], "elements": "Si O O Si O O O O O O O O O O Si O O O O Si O Si O Si O O O Si O O Si O Si Si O O O O O Si O O Si Si Si Si Si O O O O O O Si Si O O O Si Si Si Si O O O O O O Si Si O O O O O Hf O O Hf Hf O O O Hf Hf O Hf O Hf O O Hf O O O O O O O O O O Hf Hf O Hf O Hf Hf Hf O O Hf O O O O O O O O Hf O O O O O O Hf O O Hf O Hf Hf O Hf O Hf Hf Hf O O O In O O O In In O Lu O Lu O O O In O In In O O O", "tags": "01100000110010110111111101010010011001101110101111100110110000110000011012222112121222122211122222122121112111112111221112112121122211112221212211111111111111111111", "positions_angstrom": [[5.218, 5.362, 7.925], [0.895, 6.448, 11.825], [7.81, 4.613, 9.579], [4.324, 3.213, 6.036], [1.137, 1.319, 5.852], [6.629, 0.207, 6.054], [0.399, 10.289, 8.006], [4.559, 6.758, 7.366], [1.937, 4.683, 9.911], [2.656, 1.683, 12.523], [2.836, 3.386, 5.394], [2.194, 7.564, 6.582], [0.582, 8.43, 10.155], [7.838, 1.337, 8.172], [1.27, 3.334, 9.227], [9.708, 6.233, 9.891], [4.456, 1.588, 6.165], [8.883, 9.483, 9.102], [6.603, 6.013, 11.72], [8.998, 1.298, 12.145], [5.362, 5.451, 9.501], [4.346, 9.877, 9.384], [3.788, 0.551, 10.378], [6.345, 2.78, 12.562], [0.028, 6.51, 5.434], [8.586, 10.343, 12.765], [10.154, 7.907, 7.587], [10.253, 7.265, 10.986], [5.563, 3.87, 5.16], [4.366, 4.037, 7.459], [1.275, 2.29, 11.898], [4.326, 9.26, 6.213], [7.028, 4.199, 5.862], [9.284, 4.937, 9.039], [8.956, 8.036, 11.65], [3.38, 8.829, 8.578], [7.637, 2.713, 6.07], [5.023, 8.824, 10.422], [5.338, 1.528, 12.428], [1.472, 2.885, 6.131], [3.26, 5.079, 12.215], [6.471, 8.706, 12.61], [4.935, 8.71, 12.023], [0.607, 7.782, 6.264], [1.836, 5.082, 11.535], [0.201, 0.11, 6.385], [7.824, 9.225, 11.851], [0.999, 3.846, 12.209], [0.024, 1.54, 12.598], [5.843, 3.658, 13.851], [3.988, 7.528, 12.534], [1.792, 2.91, 7.722], [9.182, 0.542, 6.073], [6.547, 4.983, 10.513], [8.188, 0.388, 9.496], [9.522, 5.233, 7.483], [7.193, 10.157, 10.611], [1.449, 2.106, 10.284], [10.381, 8.952, 8.819], [7.81, 1.194, 6.57], [5.103, 0.162, 6.606], [3.623, 8.076, 7.153], [10.178, 3.62, 9.254], [9.031, 1.336, 10.513], [5.194, 0.178, 8.214], [0.514, 9.245, 5.549], [6.644, 5.122, 7.157], [0.252, 3.848, 5.658], [9.777, 5.136, 5.896], [3.936, 0.875, 11.975], [0.051, 0.999, 16.217], [8.309, 4.967, 5.174], [1.795, 9.929, 18.087], [5.48, 8.473, 22.015], [5.481, 5.754, 21.831], [1.983, 7.009, 23.413], [1.982, 5.755, 21.831], [9.134, 9.66, 18.173], [9.153, 5.724, 19.638], [5.478, 1.753, 23.404], [7.396, 6.955, 19.41], [3.728, 0.46, 23.769], [3.556, 9.838, 20.083], [7.229, 9.591, 22.301], [0.23, 4.346, 22.318], [1.977, 3.228, 22.022], [3.655, 8.596, 18.452], [7.226, 2.9, 23.838], [8.976, 1.753, 23.407], [8.979, 3.232, 22.026], [2.287, 6.343, 15.46], [2.085, 0.144, 16.083], [7.247, 9.809, 20.098], [7.228, 8.155, 23.835], [1.973, 0.505, 21.818], [8.983, 5.759, 21.837], [8.976, 0.506, 21.818], [1.981, 8.475, 22.014], [3.763, 7.143, 19.968], [0.227, 2.9, 23.84], [5.478, 0.502, 21.817], [2.196, 4.857, 18.076], [3.729, 4.343, 22.311], [1.924, 0.824, 19.66], [0.341, 4.666, 20.19], [5.53, 6.032, 19.698], [3.731, 8.157, 23.833], [2.014, 5.976, 19.821], [7.173, 3.276, 18.619], [10.464, 2.618, 17.535], [3.48, 8.962, 16.36], [5.559, 4.667, 18.233], [5.48, 7.007, 23.414], [5.364, 9.843, 18.026], [5.131, 7.215, 17.884], [3.648, 1.899, 19.794], [7.226, 0.459, 23.774], [3.733, 5.712, 23.786], [0.235, 9.886, 20.199], [4.952, 6.976, 14.822], [3.718, 4.587, 20.115], [3.73, 9.592, 22.297], [3.969, 3.888, 16.281], [7.262, 1.906, 20.024], [7.23, 5.712, 23.791], [1.938, 7.368, 18.156], [8.98, 8.478, 22.023], [2.031, 2.073, 17.797], [8.888, 0.622, 19.7], [5.48, 3.227, 22.019], [0.238, 5.712, 23.794], [1.976, 1.753, 23.405], [7.244, 4.617, 20.202], [3.712, 3.349, 18.365], [0.964, 5.768, 16.769], [0.092, 1.82, 19.484], [0.231, 9.593, 22.299], [0.225, 0.458, 23.774], [8.982, 7.01, 23.419], [0.255, 8.49, 18.657], [7.229, 4.346, 22.316], [5.488, 2.216, 17.876], [3.727, 2.901, 23.835], [0.234, 8.156, 23.833], [4.364, 5.893, 16.423], [0.195, 7.18, 20.124], [3.84, 0.913, 15.527], [6.078, 3.571, 11.185], [5.256, 2.45, 15.569], [2.95, 7.981, 14.372], [8.509, 1.739, 17.786], [5.435, 9.785, 15.82], [7.908, 2.364, 12.705], [5.037, 5.662, 13.067], [9.918, 6.768, 17.724], [7.413, 9.018, 16.219], [1.548, 9.448, 14.666], [8.546, 0.276, 16.184], [8.976, 4.182, 18.284], [5.45, 0.708, 19.68], [7.178, 8.603, 18.246], [4.094, 9.939, 12.739], [0.253, 4.065, 16.228], [6.717, 0.997, 15.387]]}, "structure_after_r2SCAN": {"cell_angstrom": [10.5, 10.5, 29.0], "elements": "Si O O Si O O O O O O O O O O Si O O O O Si O Si O Si O O O Si O O Si O Si Si O O O O O Si O O Si Si Si Si Si O O O O O O Si Si O O O Si Si Si Si O O O O O O Si Si O O O O O Hf O O Hf Hf O O O Hf Hf O Hf O Hf O O Hf O O O O O O O O O O Hf Hf O Hf O Hf Hf Hf O O Hf O O O O O O O O Hf O O O O O O Hf O O Hf O Hf Hf O Hf O Hf Hf Hf O O O In O O O In In O Lu O Lu O O O In O In In O O O", "tags": "01100000110010110111111101010010011001101110101111100110110000110000011012222112121222122211122222122121112111112111221112112121122211112221212211111111111111111111", "positions_angstrom": [[5.218, 5.362, 7.925], [0.972, 6.437, 11.81], [7.862, 4.525, 9.539], [4.324, 3.213, 6.036], [1.137, 1.319, 5.852], [6.629, 0.207, 6.054], [0.399, 10.289, 8.006], [4.559, 6.758, 7.366], [1.988, 4.693, 9.892], [2.756, 1.654, 12.528], [2.836, 3.386, 5.394], [2.194, 7.564, 6.582], [0.601, 8.421, 10.138], [7.838, 1.337, 8.172], [1.327, 3.333, 9.231], [9.746, 6.195, 9.906], [4.456, 1.588, 6.165], [8.862, 9.442, 9.065], [6.77, 6.057, 11.618], [9.124, 1.258, 12.08], [5.41, 5.44, 9.493], [4.373, 9.852, 9.368], [3.796, 0.494, 10.373], [6.437, 2.72, 12.505], [0.028, 6.51, 5.434], [8.718, 10.319, 12.752], [10.154, 7.907, 7.587], [10.312, 7.239, 10.98], [5.563, 3.87, 5.16], [4.366, 4.037, 7.459], [1.386, 2.281, 11.898], [4.326, 9.26, 6.213], [7.028, 4.199, 5.862], [9.333, 4.907, 9.036], [9.025, 8.014, 11.655], [3.38, 8.829, 8.578], [7.637, 2.713, 6.07], [5.137, 8.811, 10.357], [5.43, 1.472, 12.331], [1.472, 2.885, 6.131], [3.336, 5.054, 12.183], [6.556, 8.706, 12.61], [5.042, 8.661, 11.957], [0.607, 7.782, 6.264], [1.911, 5.069, 11.515], [0.201, 0.11, 6.385], [7.914, 9.218, 11.851], [1.087, 3.836, 12.208], [0.129, 1.52, 12.569], [5.991, 3.53, 13.844], [4.161, 7.428, 12.434], [1.792, 2.91, 7.722], [9.182, 0.542, 6.073], [6.633, 4.986, 10.46], [8.233, 0.373, 9.475], [9.522, 5.233, 7.483], [7.269, 10.189, 10.644], [1.558, 2.118, 10.285], [10.381, 8.952, 8.819], [7.81, 1.194, 6.57], [5.103, 0.162, 6.606], [3.623, 8.076, 7.153], [10.235, 3.602, 9.263], [9.189, 1.251, 10.449], [5.194, 0.178, 8.214], [0.514, 9.245, 5.549], [6.644, 5.122, 7.157], [0.252, 3.848, 5.658], [9.777, 5.136, 5.896], [4.006, 0.812, 11.96], [0.209, 0.64, 15.989], [8.309, 4.967, 5.174], [1.961, 9.537, 17.852], [5.654, 8.067, 21.758], [5.655, 5.348, 21.574], [2.157, 6.602, 23.155], [2.156, 5.349, 21.574], [9.306, 9.247, 17.911], [9.327, 5.323, 19.381], [5.652, 1.347, 23.147], [7.572, 6.558, 19.147], [3.902, 0.054, 23.512], [3.727, 9.436, 19.828], [7.403, 9.184, 22.044], [0.404, 3.94, 22.061], [2.151, 2.822, 21.765], [3.831, 8.204, 18.198], [7.4, 2.494, 23.581], [9.151, 1.347, 23.15], [9.153, 2.825, 21.768], [2.488, 5.917, 15.218], [2.236, -0.187, 15.881], [7.421, 9.401, 19.838], [7.403, 7.748, 23.577], [2.147, 0.098, 21.56], [9.158, 5.353, 21.58], [9.15, 0.1, 21.561], [2.156, 8.069, 21.757], [3.936, 6.748, 19.714], [0.401, 2.493, 23.583], [5.652, 0.096, 21.56], [2.302, 4.435, 17.85], [3.903, 3.937, 22.054], [2.084, 0.426, 19.419], [0.51, 4.263, 19.933], [5.71, 5.636, 19.451], [3.905, 7.75, 23.576], [2.181, 5.59, 19.568], [7.342, 2.87, 18.38], [10.62, 2.243, 17.302], [3.608, 8.604, 16.111], [5.743, 4.278, 17.982], [5.654, 6.6, 23.156], [5.531, 9.433, 17.752], [5.31, 6.822, 17.646], [3.81, 1.496, 19.547], [7.4, 0.052, 23.516], [3.907, 5.305, 23.528], [0.405, 9.474, 19.943], [5.143, 6.76, 14.698], [3.891, 4.191, 19.859], [3.904, 9.185, 22.04], [4.1, 3.512, 16.085], [7.441, 1.502, 19.782], [7.405, 5.306, 23.534], [2.113, 6.968, 17.893], [9.155, 8.071, 21.766], [2.191, 1.671, 17.55], [9.058, 0.21, 19.443], [5.654, 2.821, 21.762], [0.412, 5.306, 23.537], [2.15, 1.347, 23.148], [7.417, 4.216, 19.948], [3.848, 2.96, 18.136], [1.125, 5.356, 16.507], [0.252, 1.41, 19.238], [0.405, 9.187, 22.042], [0.399, 0.052, 23.517], [9.157, 6.604, 23.162], [0.427, 8.091, 18.401], [7.403, 3.939, 22.059], [5.644, 1.822, 17.651], [3.901, 2.494, 23.577], [0.408, 7.75, 23.576], [4.566, 5.5, 16.186], [0.369, 6.783, 19.871], [3.99, 0.544, 15.298], [6.086, 3.644, 11.226], [5.406, 2.064, 15.405], [2.98, 7.638, 14.207], [8.669, 1.336, 17.532], [5.597, 9.319, 15.461], [8.006, 2.331, 12.553], [5.206, 5.528, 12.938], [10.092, 6.347, 17.483], [7.58, 8.637, 15.942], [1.607, 9.122, 14.478], [8.701, -0.099, 15.904], [9.145, 3.77, 18.036], [5.62, 0.299, 19.417], [7.342, 8.208, 17.971], [4.183, 9.862, 12.679], [0.415, 3.664, 15.96], [6.848, 0.615, 15.133]]}, "run_times": ["melt and quench of 2 cells with the learned potential PET-MAD, 64 runs (164 atoms): 2,206 to 5,253 s each on 4 vCPUs (AMD EPYC, Intel Xeon).", "r²SCAN relaxation, 128 runs (164 atoms): 121 to 874 s each on 16 vCPUs (AMD EPYC, Intel Xeon).", "HSE06 single point, 4 runs (164 atoms): 380 to 559 s each on 16 vCPUs (AMD EPYC)."]}